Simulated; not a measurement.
{"formula": "Sr2CuO2Cl2", "space_group": "I4/mmm", "property": "relaxed structure and ground state", "method": {"name": "r²SCAN+D4", "program": "dft", "in_general": "The crystal is relaxed with density functional theory in a plane-wave PAW code, using r²SCAN+D4, with spin. That is r²SCAN, a meta-GGA functional, with the D4 correction for dispersion forces. DFT starts from a learned potential's guess (PET-MAD or PET-OMat) where that lies near the starting structure, and from the starting structure too where the guess goes far. A few collinear magnetic orders are tried wherever a moment survives, and the relaxation keeps the starting symmetry unless such an order lowers it. All this is at 0 K, for perfectly ordered crystals, without zero-point energy, spin–orbit coupling or a Hubbard U. D4 adds an attraction between pairs of atoms, whose strength goes by their elements, their numbers of neighbours and their estimated charges, and a term for triples. For many elements the pairs' strength can change abruptly with the number of neighbours, which put steps of up to 40 meV per atom in the energies of their measured crystals as we scaled the cells. Such steps turned up with Be, Na, Mg, K, Ca, Cr, Mn, Fe, Co, Ni, Rb, Sr, Tc, Ru, Pd, In, Sn, Cs, Ba, Eu, Re, Os, Tl and Pb, though seldom with some of them. Smaller ones, of up to about 7 meV per atom, also turned up with some of the other elements, most often Mo and W."}, "notes": ["The dispersion term of r²SCAN+D4 can change abruptly with an atom's number of neighbours. As we scaled measured crystals' cells, this put steps of up to 14 meV per atom in the energies of some with Sr. We didn't check this crystal or its elements' references for such a step. One could make its cell and energy wrong."], "structure": {"cell": {"a": 3.952, "c": 15.658}, "sites": [["Sr", "4e", 0, 0, 0.3926], ["Cu", "2a", 0, 0, 0], ["O", "4c", 0, 0.5, 0], ["Cl", "4e", 0, 0, 0.1829]], "relaxed_in": "r²SCAN+D4", "starting_structure": "a measured one from the Crystallography Open Database", "before_relaxation": {"space_group": "I4/mmm", "cell": {"a": 3.975, "c": 15.618}, "sites": [["Sr", "4e", 0, 0, 0.3922], ["Cu", "2a", 0, 0, 0], ["O", "4c", 0, 0.5, 0], ["Cl", "4e", 0, 0, 0.1832]]}}, "values": {"volume_Å3_per_atom": 17.47, "density_g_per_cm3": 4.64, "formation_energy_eV_per_atom": -2.42, "band_gap_eV": 0.58, "least_direct_gap_eV": 1.25, "magnetic_order": "antiferromagnetic", "net_spin_moment_μB_per_formula_unit": 0.0, "largest_atomic_spin_moment_μB": 0.5}, "measured": ["Measured at an unlisted temperature: a = 3.975 Å and c = 15.618 Å (Grande and Müller-Buschbaum, Zeitschrift für anorganische und allgemeine Chemie, 1975; COD 2002194). The relaxed volume is 0.9% smaller. In the measured cell, the relaxed fractional coordinates put every atom within 0.01 Å of its measured place."], "notes_on_the_results": {"notes": ["Relaxed Sr₂CuO₂Cl₂: space group I4/mmm, 7 atoms in the primitive cell, 17.47 Å³ per atom, 4.64 g/cm³", "Neighbours: Sr has 4 O at 2.59 Å, 5 Cl (4 at 3.03 and 1 at 3.28 Å) and 4 Cu at 3.26 Å. Cu has 4 O at 1.98 Å and 2 Cl at 2.86 Å [CuO₄Cl₂ octahedron, uneven bonds]. O has 2 Cu at 1.98 Å (180° apart) and 4 Sr at 2.59 Å. Cl has 1 Cu at 2.86 Å and 5 Sr (4 at 3.03 and 1 at 3.28 Å). The shortest Sr–Sr distance is 3.36 Å and Cu–Cu 3.95 Å.", "Formation energy: −2.420 eV per atom, from fcc Sr (space group Fm-3m, ferromagnetic in r²SCAN+D4, unlike the real metal; the moments lower it by about 8 meV per atom), fcc Cu (space group Fm-3m), O₂ molecules and Cl₂ molecules.", "Magnetism: antiferromagnetic, with no net moment. Spins are opposed in all of the Cu–Cu pairs at 3.95 Å and in none at 5.59 Å. The spins form alternating (110) layers, 2.8 Å apart. The pairs that O bridges at over 140° are Cu–O–Cu at 3.95 Å (180°), all opposed. The moments within atomic spheres, whose radii are about 0.4 of each atom's shortest bond and so grow with it, are Cu ±0.50 μB.", "This is the lowest state found from seven collinear starts. On the structure relaxed from parallel spins, rougher runs with fewer k-points give the states these energies in meV per Cu, by the share of Cu–Cu pairs that are opposed: this order (all at 3.95 Å), −73; parallel (0.1 μB on Cu), 0. With each relaxed and with the full k-points, this state lies 78 meV per Cu below the state without moments. In the list, the state at 0 is a metal.", "Band gap (r²SCAN+D4): 0.58 eV, indirect. The least direct gap is 1.25 eV. That is in the zone of the magnetic cell, which is twice as large as the crystal's primitive cell and folds its bands."]}, "run_times": {"this_calculation": ["r²SCAN+D4 single point, 13 runs: from 6 s (7 atoms, 64 k-points, spin-polarised) to 25 s (7 atoms, 800 k-points, spin-polarised) on 4 vCPUs, summing to 2.7 min.", "r²SCAN+D4 single point, 2 runs (14 atoms, spin-polarised): 6 s (100 k-points, light settings) and 10 s (200 k-points) on 16 vCPUs.", "r²SCAN+D4 relaxation, 6 runs (spin-polarised): from 6 s to 19 s (both of those: 7 atoms, 400 k-points, 5 steps) on 16 vCPUs, summing to 61 s.", "r²SCAN+D4 single point with band energies, 3 runs (14 atoms, 200 k-points, spin-polarised): from 13 s (bands at 65 k-points) to 33 s (bands at 34 k-points) on 16 vCPUs, summing to 60 s.", "Together these used 47 vCPU-minutes."]}}